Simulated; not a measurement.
{"formula": "Na2AuNpO6", "space_group": "C2/m", "property": "effective masses", "method": {"name": "r²SCAN without spin–orbit coupling or phonons, as the bare bands' conductivity masses, averaged over each edge's carriers at 300 K", "program": "The DFT code and BoltzTraP2 26.3.1"}, "notes": ["A carrier's mass is the harmonic mean over directions.", "The distance to the next band is the least at one k-point, among the states within 0.1 eV of the edge.", "Values are capped at 50 mₑ. A heavier mass is only rough, and the interpolation's noise can make it far too light.", "In reality an actinide's 5f bands are much changed by spin–orbit coupling and by correlation, which are left out, so the figures for any edge that is made of them are only a rough guide.", "Coordinates of k are in the reciprocal axes of the conventional cell.", "The remaining notes are on the crystal's structure and ground state.", "Where empty 5f levels set the gap, that in r²SCAN can be far narrower than a hybrid functional's, and we haven't tested it against measurement."], "caution": "Some of these results are doubtful; see the notes after them.", "structure": {"cell": {"a": 11.115, "b": 5.623, "c": 5.058, "beta": 116.31}, "sites": [["Na", "4i", 0.2448, 0, 0.6817], ["Au", "2a", 0, 0, 0], ["Np", "2d", 0, 0.5, 0.5], ["O", "4i", 0.3342, 0, 0.1845], ["O", "8j", 0.0798, 0.2399, 0.3169]], "relaxed_in": "r²SCAN", "starting_structure": "a calculated one from the Alexandria database"}, "values": {"electron_mass_mₑ": 3.3, "electron_masses_by_direction_mₑ": {"along b": 2.1, "along c": 2.4, "normal to the bc plane": "over 50"}, "electron_density_of_states_mass_mₑ": 5.8, "effective_density_of_conduction_states_at_300_K_per_cm3": 3.5e+20, "conduction_bottom_at": "zone-boundary point k = (0, 0, 0.5)", "distance_to_the_next_conduction_band_eV": 0.0, "hole_mass_mₑ": 2.2, "hole_masses_by_direction_mₑ": {"along b": 1.4, "along c": 1.4, "normal to the bc plane": "over 50"}, "hole_density_of_states_mass_mₑ": 5.3, "effective_density_of_valence_states_at_300_K_per_cm3": 3e+20, "valence_top_at": "zone-boundary point k = (0.5, 0.5, −0.5)", "distance_to_the_next_valence_band_eV": 0.08}, "ground_state": {"method": "r²SCAN", "program": "dft", "energy_above_hull_meV_per_atom": 31, "magnetic_order": "none"}, "notes_on_the_results": {"notes": ["Electrons, whose edge lies at the zone-boundary point k = (0, 0, 0.5): 2.08 mₑ along b, 2.41 along c and over 180 normal to the bc plane, with a harmonic mean of 3.33. Their density-of-states mass, with all bands and valleys, is 5.81 mₑ. At the edge's own wavevector, the next band lies 0.10 eV higher. Among the states within 0.1 eV of the edge, that vertical distance falls to zero.", "Holes, whose edge lies at the zone-boundary point k = (0.5, 0.5, −0.5): 1.43 mₑ along b, 1.45 along c and 270 normal to the bc plane, with a harmonic mean of 2.15. Their density-of-states mass, with all bands and valleys, is 5.26 mₑ. At the edge's own wavevector, the next band lies 0.74 eV lower. Among the states within 0.1 eV of the edge, that vertical distance falls to about 0.08 eV.", "The gap of these bands, 0.79 eV, is well under HSE06's with spin–orbit coupling, 2.08, so their edges may be other states than the real ones, or have other shapes."], "on_the_method": {"known_error": "We have no test on bands as narrow as its electrons', whose masses depend strongly on the functional, and whose real carriers often hop as small polarons."}}, "run_times": {"this_property": ["r²SCAN single point with band energies, 2 runs (10 atoms, 144 k-points): 25 s (bands at 2 k-points) and 32 s (bands at 112 k-points) on 4 vCPUs (Intel Xeon).", "r²SCAN single point with band energies, 4 runs (10 atoms, 144 k-points): from 13 s (bands at 320 k-points) to 22 s (bands at 297 k-points) on 16 vCPUs (Intel Xeon), summing to 66 s.", "BoltzTraP2, band interpolation and Boltzmann transport (10 atoms, 4 bands, 628 irreducible k-points): 17 s on 4 vCPUs (AMD EPYC).", "Together these used 23 vCPU-minutes."]}}